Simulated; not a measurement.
{"formula": "LiBaB3S6", "space_group": "Cc", "property": "lattice thermal conductivity", "of": {"temperature_K": 600}, "method": {"name": "the phonons' Boltzmann equation with three-phonon, four-phonon and isotope scattering, and wave-like tunnelling between branches, on forces from r²SCAN", "program": "The DFT code, phono3py 4.13 and FourPhonon 1.3, with our own scripts for the force constants", "known_error": "In our tests near 300 K, some in PBEsol, crystals that were too anharmonic for this method or had imaginary modes came out at 0.3 to 4 times the measured value."}, "notes": ["An element's sites are numbered in the order in which the structure lists them.", "Wavevectors q are in the reciprocal axes of the conventional cell.", "The remaining notes are on the crystal's structure and ground state.", "The gap in r²SCAN is typically 20 to 30% too narrow, by our tests."], "caution": "Some of these results are doubtful; see the notes after them.", "structure": {"cell": {"a": 15.182, "b": 8.879, "c": 8.284, "beta": 117.45}, "sites": [["Li", "4a", 0, 0.1007, 0], ["Ba", "4a", 0.1577, 0.379, 0.4544], ["B", "4a", 0.1973, 0.042, 0.8814], ["B", "4a", 0.3281, 0.315, 0.9048], ["B", "4a", 0.417, 0.0003, 0.98], ["S", "4a", 0.0209, 0.3819, 0.0247], ["S", "4a", 0.0822, 0.0375, 0.3443], ["S", "4a", 0.2061, 0.2466, 0.8654], ["S", "4a", 0.2982, 0.0888, 0.4245], ["S", "4a", 0.3279, 0.4921, 0.3475], ["S", "4a", 0.4404, 0.202, 0.9879]], "relaxed_in": "r²SCAN", "starting_structure": "a measured one from the Crystallography Open Database"}, "values": {"conductivity_W_per_m_K": null}, "ground_state": {"method": "r²SCAN", "program": "dft", "energy_above_hull_meV_per_atom": 0, "magnetic_order": "none"}, "notes_on_the_results": {"notes": ["The conductivity isn't settled, since the calculation gives its phonons a mean width of 20.5% of their frequencies, counting none as over 100%, which is too wide for the method, whose limit is 8%. That width may be the method's error, since the crystal has stiff bonds, with phonons up to 953 cm⁻¹, and where such bonds swing, as in a molecular ion, this method can overstate four-phonon scattering. Without four-phonon scattering, whose calculated rates are unsure once they are so high, the mean width would be 3.5%. The fitted force constants give no imaginary phonon.", "The solution itself came to 0.44 W/(m K), as a mean over directions. That and the figures below may be far off, and count as no values. In our tests, crystals that were too anharmonic mostly came out at 0.4 to 0.9 times their measured conductivities, but CuI at 4 times. The force constants were fitted to the forces in 142 randomly displaced supercells, with Born charges found by perturbation theory with r²SCAN.", "By direction, the solution came to 0.54 W/(m K) along a, 0.58 along b and 0.20 along c, and its principal values are 0.18, 0.57 and 0.58. The lowest lies 13° from c.", "The heat capacity is 1.69 MJ/(m³ K). In displacements as large as classical thermal motion's, the cubic forces are 23% of the harmonic ones. The strongest bonds set that figure, which says little of a loosely held atom. Over all the modes, most of which carry little heat, the phonons' widths are on average 20.5% of their frequencies, and would be 3.5% without four-phonon scattering. Four-phonon collisions make 49% of the scattering of those that carry the heat.", "Half of the heat is carried by phonons below 23 cm⁻¹, and nine tenths below 281, in a spectrum that reaches 953 and whose widest gap runs from 483 to 804. Half is carried by free paths of over 6.0 nm, in modes that hold 0.25% of the heat capacity. Half is carried by phonons that are faster than 2.0 km/s, and half by those that live longer than 2.3 ps. These medians follow whichever modes still carry the heat, so more scattering can raise them. Those figures are of the mean over directions. In the worst one, half of the heat is carried by modes that hold 0.21% of the heat capacity, and the carriers' velocities have a median component that way of 1.0 km/s, and their lifetimes a median of 2.3 ps. In the best, those are 0.09%, 1.7 km/s and 2.4 ps.", "By frequency, in steps of 50 cm⁻¹ from zero, the shares of the heat are 75, 6, 5, 0, 2, 6 and 4%, with 2% above 350. By branch, counted from the lowest at each wavevector, the first 6 carry 28, 35, 12, 1, 0 and 1%, and the other 60 together 24%.", "These are the 8 modes with the largest shares of the heat on this mesh of 294 wavevectors, each with its number of equivalent wavevectors, its frequency, speed and lifetime, and their joint share: branch 1 at q = (0, 0, 1/7), ×2, 10 cm⁻¹, 2.3 km/s, 21 ps, 9.5%; branch 2 at q = (0, 1/7, 0), ×2, 14 cm⁻¹, 2.6 km/s, 20 ps, 8.6%; branch 2 at q = (0, 1/7, 1/7), ×4, 17 cm⁻¹, 2.1 km/s, 7.3 ps, 4.5%; branch 2 at q = (0, 0, 1/7), ×2, 10 cm⁻¹, 1.7 km/s, 15 ps, 3.6%; branch 2 at q = (1/3, 1/7, −1/7), ×4, 23 cm⁻¹, 2.4 km/s, 3.9 ps, 3.4%; branch 3 at q = (0, 1/7, 1/7), ×4, 29 cm⁻¹, 3.7 km/s, 1.7 ps, 3.2%; branch 3 at q = (0, 1/7, 0), ×2, 25 cm⁻¹, 4.3 km/s, 2.4 ps, 3.0%; branch 2 at q = (1/3, 0, −1/7), ×2, 18 cm⁻¹, 2.4 km/s, 5.0 ps, 2.7%. The modes nearest Γ also stand for the longer waves that the mesh misses, so their shares, and those of the lowest frequencies, depend on the mesh. The four-phonon rates are sampled at random, so the lifetime and share of a mode that is scattered mostly that way can be far off.", "It would be 61% higher without four-phonon scattering, the same with one isotope of each element, and the same by relaxation times, which treat every collision as resisting the flow. Tunnelling between modes gives 72% of it, or 0.32 W/(m K), which is left out of the shares of the heat above. Our own correction for the longest sound waves, which phono3py's mesh samples poorly, gives 5% of the conductivity. In grains of 100 nm, whose walls scatter every phonon, it is 0.43 W/(m K), or 98% as much. That includes 0.32 W/(m K) of tunnelling, which was calculated again with the walls' scattering added to the modes' widths. Of the heat in those grains, tunnelling aside, half is carried below 26 cm⁻¹ and nine tenths below 283, and the lowest three branches carry 71%. With tunnelling, the conductivity within such a grain is 0.53 W/(m K) along a, 0.56 along b and 0.20 along c. Tunnelling isn't calculated again for the mean values without four-phonon scattering and with one isotope of each element, but is held at 0.32 W/(m K).", "By the fitted force constants, the lowest optical mode at Γ is 35 cm⁻¹, moving the atoms mostly along a, with 49% of its kinetic energy on Ba and 44% on S (13% on S6); and the lowest mode of the waves that double the cell, at q = (1/2, 1/2, 0), is 28 cm⁻¹, moving the atoms mostly along c, with 50% of its kinetic energy on Ba and 45% on S (12% on S5 and 11% on S3). Under 40 cm⁻¹ the fit can be off by tens of cm⁻¹, and can hide a weak instability. A mode can be low because its atoms are heavy, so these shares needn't show which atom is held most loosely.", "At 600 K its phonons are strongly damped. Heat then also shifts their frequencies, which is left out, and can change the value by a third or more. The widths and the four-phonon share may be too high, and the conductivity too low, since the crystal has stiff bonds, with phonons up to 953 cm⁻¹, and where such bonds swing, as in a molecular ion, this method can overstate four-phonon scattering.", "A separate calculation of its harmonic spectrum, by frozen waves, found no imaginary mode at its own wavevectors."]}, "run_times": {"this_property": ["Drawing of randomly displaced supercells: 4 s on 4 vCPUs (Intel Xeon).", "r²SCAN single point, 146 runs: from 6 s (66 atoms, 4 k-points) to 33 s (110 atoms, 12 k-points) on 16 vCPUs, summing to 31 min.", "r²SCAN DFPT permittivity and Born charges with their ground state (22 atoms, 24 k-points, further k-points of its own for the field's response): 17 s on 16 vCPUs (AMD EPYC).", "phono3py and FourPhonon, phonon Boltzmann transport with three-phonon scattering and randomly sampled four-phonon processes, after a fit of force constants to given forces (22 atoms, 294 three-phonon q-points): 15 min on 16 vCPUs (AMD EPYC).", "Together these used 12 vCPU-hours."]}}